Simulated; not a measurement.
{"formula": "FeSn3(PO4)6", "space_group": "R3", "property": "band gap and magnetic moments under pressure", "method": {"name": "r²SCAN+U (U = 2.5 eV on Fe), from cells of slightly less and more volume with the shape and atoms relaxed, at 0 K", "program": "dft", "known_error": "In our tests of r²SCAN on nine mostly stiff crystals without moments, the gap's dE/d ln V was on average 1.0 eV from the measured one and its dE/dP 7 meV per GPa, though a soft crystal's error per GPa can be many times that, and those tests say nothing of a magnet's slopes."}, "notes": ["The slopes leave out spin–orbit coupling, which can change them.", "The remaining notes are on the crystal's structure and ground state.", "In our tests on oxides, the gap in r²SCAN with a U missed measured ones by 0.5 eV on average, and was about as often too wide as too narrow.", "r²SCAN+U can choose the wrong magnetic order, or give one to a crystal that really has none."], "caution": "Some of these results are doubtful; see the notes after them.", "structure": {"cell": {"a": 8.572, "c": 22.273}, "sites": [["Fe", "3a", 0, 0, -0.0005], ["Sn", "3a", 0, 0, 0.2149], ["Sn", "3a", 0, 0, 0.4967], ["Sn", "3a", 0, 0, 0.71], ["P", "9b", -0.0009, 0.2896, 0.1058], ["P", "9b", -0.0013, 0.7118, 0.6062], ["O", "9b", -0.0278, 0.7959, 0.2673], ["O", "9b", 0.0421, 0.2084, 0.0506], ["O", "9b", 0.0774, 0.2181, 0.7635], ["O", "9b", 0.0076, 0.8083, 0.5479], ["O", "9b", 0.1788, 0.7326, 0.3257], ["O", "9b", 0.1376, 0.4745, 0.8295], ["O", "9b", 0.1356, 0.4896, 0.1085], ["O", "9b", 0.1901, 0.7478, 0.6201]], "relaxed_in": "r²SCAN+U (U = 2.5 eV on Fe)", "starting_structure": "a calculated one from the Materials Project"}, "values": {"gap_slope_with_pressure_meV_per_GPa": -12.5, "gap_slope_with_log_volume_eV": 0.64, "least_direct_gap_slope_with_log_volume_eV": 1.02, "log_moment_slope_with_log_volume": 0.02, "hydrostatic_bulk_modulus_GPa": 51.2}, "ground_state": {"method": "r²SCAN+U", "program": "dft", "energy_above_hull_meV_per_atom": 102, "band_gap_eV": 0.27, "band_gap_with_spin_orbit_eV": 0.27, "magnetic_order": "ferromagnetic"}, "notes_on_the_results": {"notes": ["With 1% less and more volume (steps of 0.01 in ln V), and the shape and atoms relaxed, in the same magnetic order, the pressure changes by +0.53 and −0.50 GPa, which is a bulk modulus of 51.2 GPa. Each 1% of volume changes a by 0.32% and c by 0.35%.", "The r²SCAN+U gap changes by −5 meV when squeezed and by +8 meV when stretched, so dE/d ln V is 0.64 eV and dE/dP is −12.5 meV per GPa.", "The least direct gap changes by −9 meV when squeezed and by +12 meV when stretched, so its dE/d ln V is 1.02 eV and its dE/dP is −19.9 meV per GPa.", "The integral of the spin density's size, which is 0.25 μB per atom, changes by −0.02% when squeezed and by +0.02% when stretched, so d ln m/d ln V is 0.02. The net moment doesn't change.", "A slope of under 1 eV in the volume is within the method's error, so even its sign is unsure.", "The remaining notes are on the crystal's structure and ground state.", "The crystal's relaxation moved far from the starting structure."]}, "run_times": {"this_property": ["r²SCAN+U relaxation in a fixed cell, 7 runs (34 atoms, 98 k-points, spin-polarised): from 42 s (2 steps) to 2.1 min (8 steps) on 16 vCPUs (AMD EPYC), summing to 8.2 min.", "r²SCAN+U single point with band energies, 3 runs (34 atoms, 98 k-points, bands at 72 k-points, spin-polarised): 74 to 81 s each on 16 vCPUs (AMD EPYC), summing to 3.8 min.", "Together these used 3.2 vCPU-hours."]}}